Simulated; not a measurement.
{"formula": "Ru2OF5", "space_group": "P3_121", "property": "electric field gradients and quadrupole couplings", "method": {"name": "r²SCAN", "program": "dft", "known_error": "In our tests on 74 crystals, none a known magnet or with a U, 83 quadrupole couplings lay typically 10% from the measured ones, but small ones can be far off, and in four salts with nearly degenerate d orbitals Fe's Mössbauer splittings were mostly 1.6 to 3 times too large."}, "notes": ["The gradients are for atoms at rest. Vzz is the tensor's principal value of largest size. A coupling is the size of eQVzz/h, for the isotope's tabulated quadrupole moment Q (Stone, IAEA, INDC(NDS)-0833, 2021). A site's number counts its element's sites in the structure's order.", "The remaining notes are on the crystal's structure and ground state.", "r²SCAN can choose the wrong magnetic order, or give one to a crystal that really has none."], "caution": "The crystal's structure or ground state is in some doubt; see the notes after the results.", "values": {"sites": {"Ru": {"Vzz_1e21_V_per_m2": -11.3, "asymmetry": 0.41, "isotope": "101Ru", "quadrupole_coupling_size_MHz": 126, "highest_NQR_line_MHz": 36.6}, "O": {"Vzz_1e21_V_per_m2": -4.98, "asymmetry": 0.42, "Vzz_axis": "at right angles to c", "isotope": "17O", "quadrupole_coupling_size_MHz": 3.08, "highest_NQR_line_MHz": 0.896}, "F1": {"Vzz_1e21_V_per_m2": 16.2, "asymmetry": 0.48}, "F2": {"Vzz_1e21_V_per_m2": 15.3, "asymmetry": 0.27}, "F3": {"Vzz_1e21_V_per_m2": 16.1, "asymmetry": 0.57}}}, "structure": {"cell": {"a": 4.938, "c": 13.73}, "sites": [["Ru", "6c", 0.0181, 0.3255, 0.921], ["O", "3a", 0.9439, 0, "1/3"], ["F", "3b", 0.6938, 0, "5/6"], ["F", "6c", 0.0025, 0.6522, 0.4976], ["F", "6c", 0.3091, 0.6524, 0.3307]], "relaxed_in": "r²SCAN", "starting_structure": "a guess, made by putting other elements into another crystal's structure, and relaxing or resizing it with learned potentials"}, "ground_state": {"method": "r²SCAN", "program": "dft", "energy_above_hull_meV_per_atom": 0, "magnetic_order": "ferrimagnetic"}, "notes_on_the_results": {"notes": ["By Löwdin's projections, O's p orbital along the axis of Vzz holds 1.61 electrons, and the two across it 1.49 each on average. These counts move charge from anions to cations, so they compare only between sites with like neighbours, and to about 0.03 electron. In our tests an imbalance of under 0.2 electron followed the gradient poorly.", "The gradients are those of the magnetic state, whose order, uneven filling of the orbitals or slight distortion can give a site a gradient or an asymmetry that the structure's symmetry forbids. Where it makes a site's atoms differ, the largest is given. Vzz runs from −11.3 to −6.8 at Ru. An NQR line leaves out the hyperfine field of that order, which would split it.", "The remaining notes are on the crystal's structure and ground state.", "In its magnetic order, a distortion shifts atoms by up to 0.02 Å, which is averaged out in the structure that is given.", "Without a U, the gap in r²SCAN of a compound with moments on an open d shell can be several times too narrow.", "The ground state leaves out spin–orbit coupling, which is strong on Ru, and can change or remove the moments, and with them the order and any gap."]}, "run_times": {"this_property": ["r²SCAN single point with electric field gradients (24 atoms, 160 k-points, spin-polarised): 1.9 min on 16 vCPUs (AMD EPYC).", "r²SCAN single point (24 atoms, 160 k-points, spin-polarised): 2.3 min on 16 vCPUs (AMD EPYC).", "Together these used 68 vCPU-minutes."]}}